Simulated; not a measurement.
{"formula": "PdSeBr2", "space_group": "P-1", "property": "relaxed structure and formation energy", "method": {"name": "r²SCAN+rVV10", "program": "dft", "known_error": "On layered crystals in our tests, it missed measured formation enthalpies by 0.08 eV per atom and volumes by 1.9% on average. Its competing phases and elements may have used any of our builds. Put on one zero, their energies agreed within 0.13 meV per atom in nine of ten, but about one magnetic run in fifty ended in another state."}, "notes": ["A learned potential took the relaxation's first steps, and DFT finished it. No distortion of lower symmetry was looked for, except any that an order of spins or orbitals brings, so the crystal may be unstable against one.", "The hull is built from a list of measured and predicted phases of these elements, in the same method. Most of those were relaxed by a learned potential and then loosely by DFT, which in a few left the potential's cell as it was.", "In our tests the cohesive energies of 22 transition metals missed by 0.4 eV per atom on average, and a compound carries its elements' errors in proportion.", "A label such as Br1 counts that element's sites, in the structure's order.", "The formation energy is relative to fcc Pd (ferromagnetic in r²SCAN+rVV10, unlike the real metal; the moments lower that metal by about 10 meV per Pd atom), trigonal Se and solid Br₂.", "Our list of phases has no other structure of this formula, so none was compared."], "caution": "Some of these results are doubtful; see the notes after them.", "values": {"formation_energy_eV_per_atom": -0.341, "energy_above_hull_meV_per_atom": 8, "cohesive_energy_eV_per_atom": 2.87, "band_gap_eV": 1.08, "gap_is_direct": false, "least_direct_gap_eV": 1.19, "density_g_per_cm3": 5.64, "volume_Å3_per_atom": 25.41, "magnetic_order": "none", "dimensions_of_bonding": 2, "is_polar": false, "nearest_neighbours_Å": {"Se–Br": 2.39, "Pd–Se": 2.41, "Pd–Br": 2.53}, "neighbours": {"Pd": "3 Se (2 at 2.41 and 1 at 2.95 Å) and 3 Br (2 at 2.53 and 1 at 3.25 Å) [2 more Br at 3.73 to 3.78 Å]", "Se": "1 Br at 2.39 Å and 3 Pd (2 at 2.41 and 1 at 2.95 Å)", "Br1": "3 Pd (2 at 2.53 and 1 at 3.25 Å, the nearest two 93° apart)", "Br2": "1 Se at 2.39 Å"}, "shortest_distances_of_other_pairs_Å": {"Pd–Pd": 3.6}, "lowest_mixture_of_other_formulas": [{"formula": "PdSe2Br2", "space_group": "C2/m", "share_of_atoms": 0.469, "formation_energy_eV_per_atom": -0.31, "structure_is_by_analogy": true}, {"formula": "Pd3Br8", "space_group": "P4_32_12", "share_of_atoms": 0.344, "formation_energy_eV_per_atom": -0.371, "structure_is_by_analogy": true}, {"formula": "PdSeBr", "space_group": "P4_2/mmc", "share_of_atoms": 0.188, "formation_energy_eV_per_atom": -0.404, "structure_is_from": "OQMD"}], "energy_above_that_mixture_meV_per_atom": 8}, "structure": {"cell": {"a": 4.019, "b": 6.687, "c": 8.222, "alpha": 69.68, "beta": 80.46, "gamma": 81.23}, "sites": [["Pd", "2i", 0.2401, 0.2447, -0.002], ["Se", "2i", 0.3447, 0.0034, 0.8313], ["Br", "2i", 0.1385, 0.467, 0.199], ["Br", "2i", 0.3225, 0.7965, 0.4277]], "relaxed_in": "r²SCAN+rVV10", "before_relaxation": {"source": "a calculated one, made by putting other elements into a structure from the Materials Project or the Crystallography Open Database and relaxing it with the learned potential PET-OMat", "space_group": "P-1", "cell": {"a": 4.262, "b": 6.832, "c": 8.946, "alpha": 68.66, "beta": 77.83, "gamma": 79.24}, "sites": [["Pd", "2i", 0.2392, 0.2448, 0.0001], ["Se", "2i", 0.3642, 0.005, 0.8467], ["Br", "2i", 0.1095, 0.4655, 0.1865], ["Br", "2i", 0.322, 0.8047, 0.4042]]}}, "notes_on_the_results": {"notes": ["Through its 3 Br, Pd shares edges with 2 Pd, and corners with 2 Pd (Pd–Br–Pd 87°). That count leaves out Se.", "The strongest bonds, judged by their lengths, form layers, and the shortest contact between those is Br–Br at 3.36 Å.", "No moments survive from a start with parallel spins.", "The band gap is indirect, from a point near k = (−0.04, 0.07, 0.01) to a point near k = (−0.46, 0.07, 0.08). The least direct gap lies at a point near k = (−0.47, 0.08, 0.1). Here k is in the reciprocal axes of the conventional cell.", "In our tests on compounds of Rh, Ir, Pd, Pt or Au with oxygen or a halogen, so narrow a gap in r²SCAN+rVV10 was typically 45 to 65% narrower than HSE06's, which may itself be too wide."]}, "run_times": {"relaxation_and_ground_state": ["r²SCAN+rVV10 single point (8 atoms, 60 k-points, spin-polarised): 6 s on 16 vCPUs (AMD EPYC).", "r²SCAN+rVV10 relaxation, 2 runs (8 atoms): 13 s (60 k-points, 10 steps) and 23 s (200 k-points, 5 steps) on 16 vCPUs (AMD EPYC).", "r²SCAN+rVV10 single point with band energies, 2 runs (8 atoms, 60 k-points): 5 s (bands at 179 k-points) and 6 s (bands at 75 k-points) on 16 vCPUs (AMD EPYC).", "r²SCAN+rVV10 single point with band energies, 2 runs (8 atoms, 60 k-points): 8 s (bands at 15 k-points) and 10 s (bands at 44 k-points) on 4 vCPUs (AMD EPYC).", "Together these used 15 vCPU-minutes."]}}